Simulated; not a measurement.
{"property": "XPS core-level shifts at a defect", "host": "β-Ga₂O₃", "formula": "Ga2O3", "space_group": "C2/m", "defect": "Be on a site of Ga next to an interstitial Li", "symbol": "Be_Ga–Li_i(0)", "charge": 0, "series": ["Core-level shifts of Li in β-Ga₂O₃", "Core-level shifts of Be in β-Ga₂O₃", "Core-level shifts of the host's atoms around a guest on a site of Ga next to an interstitial Li in β-Ga₂O₃"], "method": "Every value is calculated by DFT, and not measured, in the plane-wave PAW program VASP 6.6.1. The cell has 170 sites, on a lattice from r²SCAN in our DFT code, with one mean-value k-point, a cutoff of 410 eV, a finer grid for the density than usual and the PAW files Be_GW, Ga_d_GW, Li_GW and O. The start is the lowest state of this charge in an earlier search of many sites, shapes and spins, in r²SCAN and HSE06. Its relaxation is in the meta-GGA r²SCAN, as a closed shell. That state's bonds, charges and core levels are used to choose at most three atoms, within 5.5 Å of the defect. On that structure, r²SCAN, the screened hybrid HSE06 and the GGA PBEsol give each one's binding energy as the difference of two total energies (ΔSCF), without and with a whole core hole. Its electron leaves the cell, the valence electrons relax, and the atoms and the other core electrons are held. The hole has no spin, and there is no spin–orbit coupling. Such an energy holds a constant of the PAW file, so only its shift is given, from a reference in the same supercell. Our own code aligns each cell with the perfect one by its far atoms' core levels, and takes out the potential of a charged defect's images, as Kumagai and Oba's point charges (Phys. Rev. B 89, 195205) in the crystal's calculated static permittivity. Bader charges are from critic2, with the smooth valence density summed in the whole density's basins, so they can differ from all-electron ones. The warm-ups start from neutral atoms' density, which in a charged cell draws a harmless warning from VASP's mixer (BRMIX).", "definitions": "A positive shift is to a higher binding energy. It's that between two peaks of one sample, with one Fermi level, in the limit of few defects. A defect that moves the Fermi level also moves all the peaks together, which isn't counted. A charged defect's own potential is counted, with no screening by free carriers or by a nearby defect of the other sign. The initial-state part is from the Kohn–Sham core level in the ground state, and the screening part is the rest, which is negative where the electrons screen the hole better than at the reference. The final state is the one that an SCF with a closed shell reached, and there are no satellites, widths or intensities. Few atoms lie beside a dilute defect, so a shift doesn't show that its peak could be seen. A small v is a vacancy.", "lab_check": "This method missed its lab check, whose mark was a mean miss of 25%. On 36 shifts of a host's atom with one or two known bonds changed, r²SCAN's mean miss was 0.63 eV, or 56% of the measured shifts' mean size (59% in HSE06 and 52% in PBEsol). Of the 34 that were measured at 0.3 eV or more, it gave 33 the right sign and 1 almost no shift, but it gave the smaller shift of Si–H in silicon the wrong sign. All are lines of O, C, Si, Ge or As, so no metal's line was checked, and none was measured at a lone defect in a bulk crystal. They are of the same bond at a surface, at an interface or in a film, where its strain, screening and charge differ. Our shift was too large in 13 of the 14 where our defect was charged (mostly O–H), and too small in 15 of the 22 where it was neutral. On 6 shifts between two forms of a guest, mostly in heavily doped or implanted samples, r²SCAN's mean miss was 2.55 eV (89%), with every sign right. Most of that miss is from two shifts in SiO₂ between forms of opposite charge, which it made about 2.5 times too large.", "known_error": "In our tests in r²SCAN, a cell about twice as large moved 35 shifts at 16 charged defects by a mean 0.02 eV (1.5% of their mean size) and at most 0.08, and 12 shifts at 6 neutral ones by a mean 0.04 eV (6%) and at most 0.15, at a deep defect in silicon. A cutoff of 600 eV with harder PAW files for the light elements moved 20 shifts by a mean 0.01 eV (0.7%). Like atoms' core levels in the perfect cells differ by up to 0.04 eV, and mostly by under 0.01, so a shift of under 0.1 eV means little. Searching 61 defects again, with three times the random moves, found a lower state at 7 of their 183 stable charges (4%).", "notes": ["For Be 1s, r²SCAN's initial-state shifts are rough, and so are its screening parts. The whole shifts aren't affected."], "lines": [{"line": "Li 1s", "atom": "Li1", "which": "the defect's own Li", "neighbours_in_r²SCAN": "4 O at 1.79 to 1.94 Å, 1 Ga at 2.26 Å and 1 Be at 2.27 Å", "Bader_charge_in_r²SCAN_e": 0.83, "against": "the line of Li_Ga(-2) in the same crystal", "shift_eV": {"r²SCAN": 1.32, "HSE06": 1.31, "PBEsol": 1.27}, "agreement_between_methods": "The three methods agree on the sign. They span 0.05 eV, or 4% of their mean size.", "parts_in_r²SCAN_eV": {"initial_state": 1.69, "screening": -0.37}, "alignment_and_images_included_in_r²SCAN_eV": 0.63, "reference_sites_in_r²SCAN": [{"neighbours": "6 O at 1.98 to 2.26 Å", "Bader_charge_e": 0.87}]}, {"line": "Be 1s", "atom": "Be2", "which": "the defect's own Be", "neighbours_in_r²SCAN": "3 O at 1.55 to 1.59 Å and 1 Li at 2.27 Å", "Bader_charge_in_r²SCAN_e": 1.72, "against": "the line of Be_Ga(-1) in the same crystal", "shift_eV": {"r²SCAN": 0.49, "HSE06": 0.52, "PBEsol": 0.46}, "agreement_between_methods": "The three methods agree on the sign. They span 0.06 eV, or 12% of their mean size.", "parts_in_r²SCAN_eV": {"initial_state": 0.33, "screening": 0.16}, "alignment_and_images_included_in_r²SCAN_eV": 0.3, "reference_sites_in_r²SCAN": [{"neighbours": "4 O at 1.65 to 1.83 Å", "Bader_charge_e": 1.74}]}, {"line": "O 1s", "atom": "O5", "which": "the O whose bonds the defect changes most, or one of several such, which is on or near a site of its own, 1.6 Å from the nearest part of the defect", "neighbours_in_r²SCAN": "1 Be at 1.59 Å, 1 Li at 1.79 Å and 2 Ga at 1.97 Å", "Bader_charge_in_r²SCAN_e": -1.48, "against": "the line of O on the same kind of site in the perfect crystal", "shift_eV": {"r²SCAN": 0.19, "HSE06": 0.19, "PBEsol": 0.16}, "shift_from_the_mean_line_of_all_its_sites_eV": {"r²SCAN": -0.03, "HSE06": -0.04, "PBEsol": -0.06}, "agreement_between_methods": "The three methods agree on the sign. They span 0.03 eV, or 17% of their mean size.", "parts_in_r²SCAN_eV": {"initial_state": -0.13, "screening": 0.32}, "alignment_and_images_included_in_r²SCAN_eV": -0.05, "reference_sites_in_r²SCAN": [{"share": 0.33, "neighbours": "4 Ga at 1.87 to 2.08 Å", "Bader_charge_e": -1.31, "shift_from_the_mean_eV": 0.1}, {"share": 0.33, "neighbours": "3 Ga at 1.84 to 1.94 Å", "Bader_charge_e": -1.3, "shift_from_the_mean_eV": 0.12}, {"is_this_atom's": true, "share": 0.33, "neighbours": "3 Ga at 1.84 to 1.94 Å", "Bader_charge_e": -1.3, "shift_from_the_mean_eV": -0.22}]}], "structure_in_r²SCAN": {"shape": "One Li lies between the sites, with 4 O at 1.79 to 1.94 Å, 1 Ga at 2.26 Å and 1 Be at 2.27 Å. One Be lies 0.75 Å from a 4-fold site of Ga, with 3 O at 1.55 to 1.59 Å and 1 Li at 2.27 Å. Those two atoms are 2.27 Å apart. The site of Ga that holds Be is of kind 1 of 2, which has 4 O at 1.84 to 1.87 Å in the perfect crystal.", "largest_force_eV_per_Å": 0.03, "triplet_above_the_closed_shell_at_this_structure_and_k_point_eV": 3.63, "nearest_and_most_shifted_atoms": {"columns": "atom, x, y and z (Å from the defect's middle), Bader charge (e), and initial-state shift (eV; Be 1s, Ga 2p, Li 1s and O 1s) from its own site in the perfect crystal, or for one of the defect's own atoms from its reference", "rows": ["Li1 1.132 0.000 0.101 +0.83 +1.69", "Be2 -1.132 0.000 -0.101 +1.72 +0.33", "O3 -1.514 1.386 -0.685 -1.43 -0.42", "O4 -1.514 -1.384 -0.690 -1.43 -0.42", "O5 -0.261 0.000 1.226 -1.48 -0.13", "O6 0.996 0.003 -1.792 -1.33 -1.02", "O7 2.420 -1.449 0.087 -1.33 +0.12", "O8 2.419 1.453 0.090 -1.33 +0.11", "Ga9 2.924 0.004 -1.281 +1.96 +0.09", "O10 -3.765 0.002 0.106 -1.31 -0.04", "Ga11 -3.394 -1.510 -1.081 +1.99 -0.08", "Ga12 -3.394 1.518 -1.074 +1.99 -0.08", "Ga13 2.912 -1.521 1.867 +1.90 +0.09", "Ga14 2.911 1.523 1.872 +1.90 +0.09", "Ga15 -3.315 0.002 1.886 +1.90 +0.01", "O16 -2.318 -1.519 2.181 -1.30 -0.05", "Ga17 1.025 -1.468 -3.116 +1.99 -0.23", "Ga18 1.022 1.479 -3.113 +1.99 -0.23", "O19 1.401 0.005 -4.343 -1.30 -0.20"]}, "references": {"Be_Ga(-1)": "One Be lies on a 4-fold site of Ga, with 4 O at 1.65 to 1.83 Å. The site of Ga that holds Be is of kind 1 of 2, which has 4 O at 1.84 to 1.87 Å in the perfect crystal.", "Li_Ga(-2)": "One Li lies on a 6-fold site of Ga, with 6 O at 1.98 to 2.26 Å. The site of Ga that holds Li is of kind 2 of 2, which has 6 O at 1.94 to 2.07 Å in the perfect crystal."}, "primitive_cell_Å": ["0.0000 3.0398 0.0000", "-1.3888 0.0000 5.6410", "6.1283 -1.5199 0.0022"], "supercell_matrix": [[-2, -2, -1], [-4, 1, 0], [1, -1, -2]], "nearest_image_Å": 12.6}, "run_times": ["r²SCAN relaxation in VASP, with core levels and a triplet's single point, 3 runs (170 to 171 atoms): 1,318 to 2,026 s each on 16 vCPUs (AMD EPYC).", "r²SCAN relaxation of the perfect cell in VASP, with core levels (170 atoms): 1,010 s on 16 vCPUs (AMD EPYC).", "r²SCAN single point in VASP, and its Bader charges in critic2, 4 runs (170 to 171 atoms): 601 to 708 s each on 16 vCPUs (AMD EPYC).", "r²SCAN single points without a core hole and with each, in VASP, from a semilocal warm-up, 4 runs (170 to 171 atoms): 1,304 to 1,843 s each on 16 vCPUs (AMD EPYC, Intel Xeon).", "HSE06 single point without a core hole, in VASP, from a semilocal warm-up, 4 runs (170 to 171 atoms): 2,408 to 2,828 s each on 16 vCPUs (AMD EPYC, Intel Xeon).", "HSE06 single point with a core hole, in VASP, from a semilocal warm-up, 8 runs (170 to 171 atoms): 2,027 to 3,815 s each on 16 vCPUs (AMD EPYC, Intel Xeon).", "PBEsol single points without a core hole and with each, in VASP, from a semilocal warm-up, 4 runs (170 to 171 atoms): 421 to 808 s each on 16 vCPUs (AMD EPYC).", "PBEsol single point without a core hole, in VASP, from a semilocal warm-up (170 atoms): 371 s on 16 vCPUs (AMD EPYC)."]}